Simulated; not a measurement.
{"formula": "Al2(HPO3)3", "space_group": "P6_3/m", "property": "relaxed structure and formation energy", "method": {"name": "r²SCAN", "program": "dft", "known_error": "On oxides and halides in our tests, it missed measured formation enthalpies by 0.07 eV per atom and volumes by 1% on average. Its competing phases and elements may have used any of our builds. Put on one zero, their energies agreed within 0.13 meV per atom in nine of ten, but about one magnetic run in fifty ended in another state."}, "notes": ["A learned potential took the relaxation's first steps, and DFT finished it. No distortion of lower symmetry was looked for, except any that an order of spins or orbitals brings, so the crystal may be unstable against one.", "The hull is built from a list of measured and predicted phases of these elements, in the same method. Most of those were relaxed by a learned potential and then loosely by DFT, which in a few left the potential's cell as it was.", "A label such as O1 counts that element's sites, in the structure's order.", "The formation energy is relative to fcc Al, H₂ molecules, black P (measured enthalpies usually start from red P or else from white P, which lies higher) and O₂ molecules.", "Our list of phases has no other structure of this formula, so none was compared.", "The gap in r²SCAN is typically 20 to 30% too narrow, by our tests."], "values": {"formation_energy_eV_per_atom": -2.233, "energy_above_hull_meV_per_atom": 0, "cohesive_energy_eV_per_atom": 5.17, "band_gap_eV": 7.27, "gap_is_direct": false, "least_direct_gap_eV": 7.29, "density_g_per_cm3": 2.56, "volume_Å3_per_atom": 11.23, "magnetic_order": "none", "dimensions_of_bonding": 3, "is_polar": false, "nearest_neighbours_Å": {"H–P": 1.39, "P–O": 1.51, "Al–O": 1.82}, "neighbours": {"Al": "6 O (3 at 1.82 and 3 at 1.97 Å) [AlO₆ octahedron, angles 76 to 98°]", "H": "1 P at 1.39 Å", "P": "1 H at 1.39 Å and 3 O (2 at 1.51 and 1 at 1.55 Å)", "O1": "1 P at 1.55 Å and 2 Al at 1.97 Å", "O2": "1 P at 1.51 Å and 1 Al at 1.82 Å (P–O–Al 145°)"}, "shortest_distances_of_other_pairs_Å": {"Al–Al": 2.76}, "lowest_mixture_of_other_formulas": [{"formula": "AlPO4", "space_group": "P3_221", "share_of_atoms": 0.64, "formation_energy_eV_per_atom": -2.86, "structure_is_from": "the Materials Project"}, {"formula": "PH3", "space_group": "Pnma", "share_of_atoms": 0.176, "formation_energy_eV_per_atom": -0.032, "structure_is_from": "our own calculations"}, {"formula": "Al(HPO4)(H2PO4)·H2O", "space_group": "P2_1/c", "share_of_atoms": 0.125, "formation_energy_eV_per_atom": -1.968, "structure_is_from": "the Materials Project"}, {"formula": "AlH2P3O10", "space_group": "P2_1/c", "share_of_atoms": 0.059, "formation_energy_eV_per_atom": -2.289, "structure_is_from": "the Materials Project"}], "energy_above_that_mixture_meV_per_atom": -17}, "measured": ["Measured at 291 K: a = 7.876 Å and c = 7.124 Å (Li et al., Chemistry of Materials, 2006; COD 4001499). The relaxed volume is 0.2% smaller. In the measured cell, the relaxed fractional coordinates put every atom but H within 0.02 Å of its measured place, and every H within 0.38 Å. A measured place of H is often rough, above all where it was found with X-rays, which hardly see H and put it too near the atom that it is bonded to.", "Measured: volume 11.26 Å³/atom (291 K, diffraction).", "Measured: volume 11.14 Å³/atom (293 K, diffraction)."], "structure": {"cell": {"a": 7.879, "c": 7.105}, "sites": [["Al", "4f", "1/3", "2/3", 0.0555], ["H", "6h", 0.0151, 0.1764, 0.25], ["P", "6h", 0.3612, 0.0495, 0.25], ["O", "6h", 0.1368, 0.5175, 0.25], ["O", "12i", 0.1654, 0.7216, 0.571]], "relaxed_in": "r²SCAN", "before_relaxation": {"source": "a calculated one from the Open Quantum Materials Database", "space_group": "P6_3/m", "cell": {"a": 7.703, "c": 7.102}, "sites": [["Al", "4f", "1/3", "2/3", 0.0557], ["H", "6h", 0.0233, 0.1693, 0.25], ["P", "6h", 0.3532, 0.0526, 0.25], ["O", "6h", 0.1297, 0.5185, 0.25], ["O", "12i", 0.1734, 0.7403, 0.5701]]}}, "notes_on_the_results": {"notes": ["Through its 6 O, Al shares a face with 1 Al, and corners with 6 P. Through its 1 H and 3 O, P shares corners with 4 Al.", "The relaxed crystal is itself among the listed phases, one from the Materials Project, and the Materials Project or the COD lists a sample in its space group.", "No moments survive from a start with parallel spins.", "The band gap is indirect, from M to Γ. The least direct gap lies at Γ."]}, "run_times": {"relaxation_and_ground_state": ["The learned potential PET-MAD, first guess at the structure, which DFT may not use (34 atoms): 15 s on 4 vCPUs (AMD EPYC).", "r²SCAN single point (34 atoms, 36 k-points, spin-polarised): 24 s on 4 vCPUs (Intel Xeon).", "r²SCAN single point (34 atoms, 150 k-points): 8 s on 16 vCPUs (Intel Xeon).", "r²SCAN relaxation (34 atoms, 36 k-points, 7 steps): 12 s on 16 vCPUs (Intel Xeon).", "r²SCAN single point with band energies, 2 runs (34 atoms, 36 k-points): 5 s (bands at 24 k-points) and 13 s (bands at 41 k-points) on 16 vCPUs.", "Together these used 13 vCPU-minutes."]}}